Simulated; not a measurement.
{"formula": "Mg3CdO4", "space_group": "Cmmm", "property": "electronic permittivity and Born charges", "method": {"name": "HSE06 perturbation theory, with the ions held, on the structure from r²SCAN", "program": "dft", "known_error": "In our tests of HSE06 on 19 crystals without moments, the electronic permittivity was typically 2% from the measured one, and at worst 35% too low."}, "notes": ["The indices and the reflectance, at normal incidence, hold well below the gap and above the vibrations, and the polarisability is by Clausius and Mossotti's relation. A single permittivity is a mean over directions, and the single index and the reflectance follow from the mean electronic permittivity. The principal indices are listed lowest first, and the birefringence is their spread.", "Tensors have x along a and y in the plane of a and b, and a Born tensor is that of the atom at its site's listed position, with a row for each direction of the field. An element's sites are numbered in the structure's order.", "The structure's stability wasn't tested in HSE06.", "The remaining notes are on the crystal's structure and ground state.", "The gap in r²SCAN is typically 20 to 30% too narrow, by our tests."], "values": {"electronic_permittivity": 3.45, "refractive_index": 1.86, "principal_refractive_indices": [1.853, 1.857, 1.863], "birefringence": 0.01, "reflectance_below_the_gap": 0.09, "electronic_polarisability_Å3_per_formula_unit": 8.89, "electronic_permittivity_tensor": [[3.47, 0, 0], [0, 3.45, 0], [0, 0, 3.43]], "born_charges_e": [{"site": "Mg1", "mean": 2.15, "tensor": [[2.28, 0, 0], [0, 2.14, 0], [0, 0, 2.05]]}, {"site": "Mg2", "mean": 2.07, "tensor": [[2.06, -0.17, 0], [-0.18, 2.1, 0], [0, 0, 2.06]]}, {"site": "Cd", "mean": 2.21, "tensor": [[2.13, 0, 0], [0, 2.17, 0], [0, 0, 2.33]]}, {"site": "O1", "mean": -2.15, "tensor": [[-2.23, 0, 0], [0, -1.99, 0], [0, 0, -2.24]]}, {"site": "O2", "mean": -2.1, "tensor": [[-2.03, 0, 0], [0, -2.26, 0], [0, 0, -2.0]]}]}, "structure": {"cell": {"a": 6.186, "b": 8.719, "c": 3.07}, "sites": [["Mg", "2a", 0, 0, 0], ["Mg", "4f", 0.25, 0.25, 0.5], ["Cd", "2b", 0.5, 0, 0], ["O", "4h", 0.2282, 0, 0.5], ["O", "4i", 0, 0.2402, 0]], "relaxed_in": "r²SCAN", "starting_structure": "a calculated one from the Alexandria database"}, "ground_state": {"method": "r²SCAN", "program": "dft", "energy_above_hull_meV_per_atom": 77, "magnetic_order": "none"}, "run_times": {"this_property": ["HSE06 single point (8 atoms, 32 k-points): 7 s on 16 vCPUs (AMD EPYC).", "HSE06 DFPT permittivity and Born charges with their ground state (8 atoms, 32 k-points, 128-point k-mesh for the field's response in a reduced basis, 384-point k-mesh for the sum of the electric susceptibility, 36-point k-mesh for the exact exchange in that response): 8.1 min on 16 vCPUs (AMD EPYC).", "Together these used 2.2 vCPU-hours."]}}